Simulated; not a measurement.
{"formula": "KNaNbBr6", "space_group": "P-31c", "property": "relaxed structure and formation energy", "method": {"name": "r²SCAN+rVV10", "program": "dft"}, "notes": ["A learned potential took the relaxation's first steps, and DFT finished it. No distortion of lower symmetry was looked for, except any that an order of spins or orbitals brings, so the crystal may be unstable against one.", "The hull is built from a list of measured and predicted phases of these elements, in the same method. Most of those were relaxed by a learned potential and then loosely by DFT, which in a few left the potential's cell as it was.", "In our tests the cohesive energies of 22 transition metals missed by 0.4 eV per atom on average, and a compound carries its elements' errors in proportion.", "The formation energy is relative to bcc K, bcc Na, bcc Nb and solid Br₂.", "Our list of phases has no other structure of this formula, so none was compared.", "Without a U, the gap in r²SCAN+rVV10 of a compound with moments on an open d shell can be several times too narrow.", "r²SCAN+rVV10 can choose the wrong magnetic order, or give one to a crystal that really has none."], "caution": "Some of these results are doubtful; see the notes after them.", "values": {"formation_energy_eV_per_atom": -1.389, "energy_above_hull_meV_per_atom": 52, "cohesive_energy_eV_per_atom": 3.36, "band_gap_eV": 0.32, "gap_is_direct": false, "least_direct_gap_eV": 0.37, "density_g_per_cm3": 3.54, "volume_Å3_per_atom": 33.08, "magnetic_order": "ferromagnetic", "kind_of_order_is_decided_in_this_method": false, "net_moment_μB_per_formula_unit": 1.0, "dimensions_of_bonding": 3, "is_polar": false, "nearest_neighbours_Å": {"Nb–Br": 2.58, "Na–Br": 2.91, "K–Br": 3.21}, "neighbours": {"K": "6 Br at 3.21 Å [KBr₆ octahedron]", "Na": "6 Br at 2.91 Å [NaBr₆ octahedron, angles 76 to 95°]", "Nb": "6 Br at 2.58 Å [NbBr₆ octahedron, angles 87 to 94°]", "Br": "1 Nb at 2.58 Å, 1 Na at 2.91 Å and 1 K at 3.21 Å"}, "lowest_mixture_of_other_formulas": [{"formula": "K2NbBr6", "space_group": "P4/mnc", "share_of_atoms": 0.5, "formation_energy_eV_per_atom": -1.494, "structure_is_by_analogy": true}, {"formula": "NbBr4", "space_group": "C2/m", "share_of_atoms": 0.278, "formation_energy_eV_per_atom": -1.057, "structure_is_from": "the Materials Project"}, {"formula": "NaBr", "space_group": "Fm-3m", "share_of_atoms": 0.222, "formation_energy_eV_per_atom": -1.8, "structure_is_from": "the Materials Project"}], "energy_above_that_mixture_meV_per_atom": 52}, "structure": {"cell": {"a": 7.221, "c": 13.185}, "sites": [["K", "2b", 0, 0, 0], ["Na", "2c", "1/3", "2/3", 0.25], ["Nb", "2d", "2/3", "1/3", 0.25], ["Br", "12i", 0.0347, 0.3856, 0.6353]], "relaxed_in": "r²SCAN+rVV10", "before_relaxation": {"source": "a calculated one from the Alexandria database", "space_group": "P-31c", "cell": {"a": 7.378, "c": 13.93}, "sites": [["K", "2b", 0, 0, 0], ["Na", "2c", "1/3", "2/3", 0.25], ["Nb", "2d", "2/3", "1/3", 0.25], ["Br", "12i", 0.0394, 0.387, 0.6413]]}}, "notes_on_the_results": {"notes": ["Through its 6 Br, Na shares edges with 3 Nb. Through its 6 Br, Nb shares edges with 3 Na. That count leaves out K.", "The magnetic order is undecided, since the lowest states are too close to rank with confidence.", "A distortion to a lower symmetry strains the crystal by up to 0.4% and shifts atoms by up to 0.03 Å, which is averaged out in the structure that is given. Before that averaging, Nb has 6 Br (2 at 2.57, 2 at 2.59 and 2 at 2.60 Å).", "The band gap is indirect, from M to Γ. Both edges of the gap belong to the majority spin. The least direct gap within one spin lies at M."], "on_the_method": {"known_error": "On compounds with a large volume per atom in our tests, it missed measured formation enthalpies by 0.06 eV per atom and volumes by 1.7% on average. Its competing phases and elements may have used any of our builds. Put on one zero, their energies agreed within 0.13 meV per atom in nine of ten, but about one magnetic run in fifty ended in another state."}}, "run_times": {"relaxation_and_ground_state": ["The learned potential PET-MAD, first guess at the structure, which DFT may not use (18 atoms): 8 s on 4 vCPUs (AMD EPYC).", "r²SCAN+rVV10 single point, 9 runs (spin-polarised): from 8 s (18 atoms, 75 k-points, light settings) to 69 s (18 atoms, 196 k-points) on 16 vCPUs, summing to 4.5 min.", "r²SCAN+rVV10 relaxation (18 atoms, 75 k-points, spin-polarised, 7 steps): 66 s on 16 vCPUs (AMD EPYC).", "r²SCAN+rVV10 single point, 15 runs: from 9 s (18 atoms, 75 k-points, light settings) to 80 s (36 atoms, 45 k-points, spin-polarised) on 16 vCPUs, summing to 8.1 min.", "r²SCAN+rVV10 relaxation, 2 runs (spin-polarised): 44 s (18 atoms, 32 k-points, 8 steps) and 73 s (36 atoms, 16 k-points, 6 steps) on 16 vCPUs (Intel Xeon).", "r²SCAN+rVV10 single point with band energies, 2 runs (18 atoms, 60 k-points, spin-polarised): 29 s (bands at 10 k-points) and 77 s (bands at 76 k-points) on 16 vCPUs (Intel Xeon).", "Together these used 4.7 vCPU-hours."]}}